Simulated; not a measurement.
{"material": "Sb on Cd₂SeTe(001)", "family": "semiconductors under one contact", "design": {"semiconductor": "Cd2SeTe", "face": "(001)", "contact": "Sb"}, "name": "Sb on Cd₂SeTe(001)", "semiconductor": "Cd2SeTe", "semiconductor_face": "(001)", "contact": "Sb", "contact_structure": "arsenic type", "contact_space_group": "R-3m", "spin": "none, so any magnetic order is left out", "terminating_element": null, "segregated_element": null, "method": "Periodic cells of alternating semiconductor and contact, each with two interfaces and its own orientation of the contact, which takes the strain. The learned potential PET-MAD chose each cell's endings and arrangement. Our DFT code then relaxed all but the semiconductor's middle in r²SCAN (PAW, 480 eV). A barrier joins r²SCAN's Fermi level to the bulk's HSE06 band edges through the electrostatic potential in that middle, with spin–orbit coupling in the valence edge. It and the interface energy are means of the cell's two interfaces. The interface energy is against the bulk semiconductor and the strained contact, whose strain energy is the learned potential's, at the chemical potentials given, which are in the middle of any range that is left free, and against the pure element for any added atoms. That with no reservoir has each cell at the potentials that favour it least, of those that the two crystals allow with the difference between the two mixed elements held as given. A relaxation has settled once its forces are under 0.12 eV/Å and the next step promises under 0.03 eV, or once they are under 0.35 eV/Å and two steps have gained under 0.03 eV.", "check_against_measurements": {"summary": "The calculated electron barriers were compared with 84 published values, for cleanly laid metals and a few silicides on 16 semiconductors, and their difference between two semiconductors under one contact was 0.42 eV off (root mean square), or 0.38 eV without two partly finished cases. Diamond, SiC, GaN and ZnO were then set aside, as their barriers had been 0.6 to 1.2 eV off in separate checks of changing the contact, and on the other eleven it was 0.30 eV off, against 0.58 eV for predicting none, with barriers that were 0.16 eV too low on average, and nearly 0.4 eV on ZnS, ZnTe and CdTe. The difference between two contacts on one III–V crystal was worse than predicting none, and so was that between two nitrides or other such compounds on Si or Ge. On Ge, counting a later comparison, six of the seven contacts that were calculated under 0.35 eV measure 0.49 to 0.60. The ordered alloys, InAs, GaSb, AlSb, AlP, BP, BAs, BeTe, CdSe, the polar faces of CdS, compound contacts on any of these but Si and Ge, hole barriers, interface energies and the effect of changing the face are unchecked.", "properties": {"electron barrier": {"bar": "missed, with an error in a change of 0.42 eV, against a bar of 0.40 and 1.50 for predicting no change, once two partly finished cases are counted", "least_change_taken_as_resolved": "0.45 eV"}}, "failed": {"a barrier's change between two contacts on one III–V crystal": "an error in a change of 0.22 eV, against a bar of 0.40 and 0.17 for predicting no change", "a barrier's change between two nitrides or other such compounds on Si or Ge": "an error in a change of 0.36 eV, against a bar of 0.40 and 0.26 for predicting no change"}}, "notes": ["with one cell, the barrier is that of the arrangement found, and another search could give a different one", "every interface is clean and at 0 K; the search lets the outer 3 to 4 Å of each crystal mix, which for a reactive metal can take up most or all of the contact, as that may be only 11 Å thick", "the search is short and can miss the lowest arrangement, and the barriers have no image lowering or band bending", "the k-mesh is shifted to leave out the zone's centre, so states at a band's very edge aren't sampled; a negative barrier means that the Fermi level lies in the band, and its size is rough", "VASP supplied the band edges' small steps from the k-mesh to the true extrema, and the spin–orbit shift", "the two mixed elements' chemical potentials differ as the energies of formation of CdSe and CdTe do, or as nearly as the contact allows", "Cd₂SeTe is an ordered crystal, which stands for the alloy with equal parts", "a parent compound's calculated gap is 0.2 to 0.4 eV too narrow, so this crystal's is probably narrower than the real alloy's"], "caution": "Some of these results are doubtful; see the notes after them.", "electron_barrier_eV": 0.41, "hole_barrier_eV": 0.69, "hse06_band_gap_eV": 1.1, "interface_energy_J_per_m2": 0.66, "interface_energy_with_no_reservoir_J_per_m2": 0.66, "values_are": "means over the cells", "cells_without_a_result": 0, "barrier_standard_error_eV": 0.14, "barrier_standard_error_is": "from the 0.14 eV by which such a contact's cells usually scatter", "chemical_potentials_against_the_elements_eV": {"Cd": -0.55, "Se": -0.95, "Te": -0.55, "Sb": 0.0}, "cells": [{"contact_face": "(01-12)", "contact_strains_percent": [3.7, -2.3], "area_angstrom2": 40.5, "formula": "Cd16Sb20Se8Te8", "electron_barrier_eV": 0.41, "hole_barrier_eV": 0.69, "interface_energy_J_per_m2": 0.66, "rough_electron_barriers_at_the_semiconductors_upper_and_lower_faces_from_the_field_in_its_middle_eV": [0.52, 0.3], "k_mesh": [4, 4, 1], "largest_force_eV_per_angstrom": 0.054, "relaxation_settled": true, "thickest_mixed_layer_angstrom": 0.0, "contact_atoms": 20, "contact_atoms_over_3.6_angstrom_from_the_semiconductors": 16, "structure_from_the_learned_potential": {"lattice_angstrom": [[4.5, 4.501, 0.0], [-4.5, 4.501, 0.0], [-0.0, -0.641, 41.319]], "species": ["Sb", "Sb", "Sb", "Sb", "Cd", "Te", "Te", "Cd", "Cd", "Se", "Se", "Cd", "Cd", "Te", "Te", "Cd", "Cd", "Se", "Se", "Cd", "Cd", "Te", "Te", "Cd", "Cd", "Se", "Se", "Cd", "Cd", "Te", "Te", "Cd", "Cd", "Se", "Se", "Cd", "Sb", "Sb", "Sb", "Sb", "Sb", "Sb", "Sb", "Sb", "Sb", "Sb", "Sb", "Sb", "Sb", "Sb", "Sb", "Sb"], "cartesian_positions_angstrom": [[-0.003, 5.77, -14.473], [-0.008, 1.27, -14.473], [2.244, 3.944, -14.379], [-2.255, 3.876, -14.419], [-2.259, 7.148, -11.735], [0.318, 6.747, -10.998], [-0.336, 2.247, -10.996], [0.025, 9.019, -9.284], [-0.03, 4.517, -9.282], [2.246, 4.487, -7.81], [-2.255, 4.512, -7.782], [-2.25, 6.751, -6.324], [2.25, 6.751, -6.324], [0.0, 6.751, -4.631], [0.0, 2.25, -4.631], [0.0, 0.0, -2.94], [0.0, 4.501, -2.94], [2.25, 4.501, -1.47], [-2.25, 4.501, -1.47], [-2.25, 6.751, 0.0], [2.25, 6.751, 0.0], [0.0, 6.751, 1.693], [0.0, 2.25, 1.693], [0.0, 0.0, 3.384], [0.0, 4.501, 3.384], [2.25, 4.501, 4.854], [-2.25, 4.501, 4.854], [-2.25, 6.751, 6.324], [2.25, 6.751, 6.324], [0.005, 6.753, 8.012], [-0.005, 2.253, 8.012], [4.499, 4.502, 9.715], [0.01, 4.502, 9.717], [-2.247, 4.701, 11.176], [2.254, 4.339, 11.238], [-2.254, 2.269, 11.872], [-0.02, 0.55, 14.65], [-0.009, 5.051, 14.654], [2.236, 3.157, 14.592], [-2.264, 3.221, 14.702], [0.0, 0.87, 17.571], [-0.027, 5.371, 17.574], [2.236, 2.782, 17.508], [-2.264, 2.752, 17.648], [-2.258, 3.153, 20.771], [2.242, 3.137, 20.811], [-0.006, 4.991, 20.781], [-0.009, 0.49, 20.779], [-0.014, 0.948, 23.882], [-0.007, 5.448, 23.883], [2.241, 2.833, 23.845], [-2.26, 2.85, 23.945]]}, "structure_relaxed_in_r2scan": {"lattice_angstrom": [[4.5, 4.501, 0.0], [-4.5, 4.501, 0.0], [-0.014, -0.824, 41.6]], "species": ["Sb", "Sb", "Sb", "Sb", "Cd", "Te", "Te", "Cd", "Cd", "Se", "Se", "Cd", "Cd", "Te", "Te", "Cd", "Cd", "Se", "Se", "Cd", "Cd", "Te", "Te", "Cd", "Cd", "Se", "Se", "Cd", "Cd", "Te", "Te", "Cd", "Cd", "Se", "Se", "Cd", "Sb", "Sb", "Sb", "Sb", "Sb", "Sb", "Sb", "Sb", "Sb", "Sb", "Sb", "Sb", "Sb", "Sb", "Sb", "Sb"], "cartesian_positions_angstrom": [[0.034, 5.962, -14.341], [-0.027, 1.459, -14.344], [2.25, 3.959, -14.317], [-2.251, 3.878, -14.305], [-2.253, 7.202, -11.677], [0.33, 6.737, -10.988], [-0.336, 2.236, -10.987], [0.03, 9.016, -9.266], [-0.032, 4.514, -9.265], [2.249, 4.483, -7.807], [-2.252, 4.509, -7.775], [-2.25, 6.751, -6.324], [2.25, 6.751, -6.324], [0.0, 6.751, -4.631], [0.0, 2.25, -4.631], [0.0, 0.0, -2.94], [0.0, 4.501, -2.94], [2.25, 4.501, -1.47], [-2.25, 4.501, -1.47], [-2.25, 6.751, 0.0], [2.25, 6.751, 0.0], [0.0, 6.751, 1.693], [0.0, 2.25, 1.693], [0.0, 0.0, 3.384], [0.0, 4.501, 3.384], [2.25, 4.501, 4.854], [-2.25, 4.501, 4.854], [-2.25, 6.751, 6.324], [2.25, 6.751, 6.324], [0.006, 6.811, 7.998], [-0.006, 2.309, 7.998], [4.499, 4.565, 9.692], [0.005, 4.564, 9.691], [-2.248, 4.81, 11.146], [2.252, 4.409, 11.204], [-2.251, 2.359, 11.716], [-0.01, 0.454, 14.682], [-0.015, 4.956, 14.682], [2.237, 2.924, 14.625], [-2.264, 2.962, 14.694], [-0.001, 0.667, 17.679], [-0.026, 5.168, 17.679], [2.238, 2.758, 17.599], [-2.261, 2.755, 17.767], [-2.262, 2.951, 20.951], [2.238, 2.954, 21.014], [-0.008, 4.957, 21.003], [-0.011, 0.456, 21.002], [-0.021, 0.788, 24.181], [-0.005, 5.289, 24.181], [2.239, 2.862, 24.076], [-2.26, 2.898, 24.277]]}}], "notes_on_the_results": {"notes": ["along (001) this ordered alloy is a stack of pure planes, and the search tried only three of each face's four endings, so which parent compound's layer meets the contact, and a surplus of up to a plane, may come from that limit or from only a slight preference"]}, "run_times": ["structure search with the learned potential PET-MAD (52 atoms): 308 s on 16 vCPUs (AMD EPYC).", "r²SCAN relaxation in our DFT code (52 atoms): 182 s on 16 vCPUs (Intel Xeon).", "r²SCAN single point in our DFT code (52 atoms): 174 s on 16 vCPUs (AMD EPYC)."]}